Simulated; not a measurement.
{"formula": "Ti6Sn2O", "space_group": "P-3m1", "property": "magnetic moments under pressure", "method": {"name": "r²SCAN, from cells of slightly less and more volume with the shape and atoms relaxed, at 0 K", "program": "dft", "known_error": "In our tests of r²SCAN on three strongly magnetic metals, the net moment's fall with pressure was within 12% of the measured one in two of them, but three times too small in YFe₂, and in 29 crystals whose d ln m/d ln V was 1 or more, another meta-GGA found no magnetic order in half, and typically differed by a factor of two in the rest."}, "notes": ["The values leave out spin–orbit coupling."], "caution": "The crystal's structure or ground state is in some doubt; see the notes after the results.", "values": {"log_moment_slope_with_log_volume": 7.82, "hydrostatic_bulk_modulus_GPa": 131}, "structure": {"cell": {"a": 5.91, "c": 4.783}, "sites": [["Ti", "6i", 0.1644, 0.8356, 0.2615], ["Sn", "2d", "1/3", "2/3", 0.7562], ["O", "1a", 0, 0, 0]], "relaxed_in": "r²SCAN", "starting_structure": "a guess, made by putting other elements into another crystal's structure, and relaxing or resizing it with learned potentials"}, "ground_state": {"method": "r²SCAN", "program": "dft", "energy_above_hull_meV_per_atom": 0, "magnetic_order": "antiferromagnetic", "kind_of_order_is_decided_in_this_method": false}, "notes_on_the_results": {"notes": ["With 2% less and more volume (steps of 0.02 in ln V), and the shape and atoms relaxed, in the same magnetic order, the pressure changes by +2.73 and −2.51 GPa, which is a bulk modulus of 131 GPa. Each 1% of volume changes a by 0.33% and c by 0.34%.", "The integral of the spin density's size, which is 0.25 μB per atom, changes by −16.61% when squeezed and by +14.67% when stretched, so d ln m/d ln V is 7.82.", "The remaining notes are on the crystal's structure and ground state.", "The magnetic order is undecided, since the lowest states are too close to rank with confidence. Only some starts reach its moments, and DFT often gives such a metal moments that the real one lacks, so this one's may not be real."]}, "run_times": {"this_property": ["r²SCAN relaxation in a fixed cell, 5 runs (18 atoms, 450 k-points, spin-polarised): from 29 s (1 step) to 41 s (4 steps) on 16 vCPUs (AMD EPYC), summing to 3.0 min."]}}